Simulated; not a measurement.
{"formula": "HfO2", "space_group": "P4_2/mnm", "property": "point defect", "of": {"defect": "S on O's site"}, "method": {"name": "DD-RSH-CAM supercell at one k-point, with the atoms held where r²SCAN left them after a search in PBEsol, and corrected for its size", "program": "VASP 6.6.1, with our DFT code for the band gap and the permittivities, and pydefect 0.10.1 for the correction"}, "notes": ["Charges from +4 to −2 were calculated, in a supercell of 72 atoms whose images lie 9.7 Å apart. There, at one mean-value k-point, away from Γ, VASP relaxed 25 defect structures with PBEsol, and then, with r²SCAN, the best at each charge that the defect held. A relaxation stops, often at its first step in the second functional, once it is predicted to gain under 4 meV more in the first or 8 meV in the second, and that gain is counted. One that runs out of steps may have up to 50 meV left. The size correction (after Kumagai and Oba) uses a static permittivity of 25 to 29 by axis.", "No charge more positive than +4 was calculated, though it may reach one, so a level may be missing. An electron that might trap itself beside it wasn't sought. Only the nearest neighbours are listed, so longer bonds may be left out.", "The remaining notes are on the crystal's structure and ground state.", "The gap in r²SCAN is typically 20 to 30% too narrow, by our tests."], "caution": "Some of these results are doubtful; see the notes after them.", "values": {"host_band_gap_eV": 6.86, "stable_charges": null, "transition_levels": [{"charges": "+4/+2", "above_valence_band_eV": null, "below_conduction_band_eV": null}, {"charges": "+2/0", "above_valence_band_eV": null, "below_conduction_band_eV": null}, {"charges": "0/-2", "above_valence_band_eV": null, "below_conduction_band_eV": null}]}, "structure": {"cell": {"a": 4.838, "c": 3.22}, "sites": [["Hf", "2a", 0, 0, 0], ["O", "4f", 0.3051, 0.3051, 0]], "relaxed_in": "r²SCAN", "starting_structure": "a calculated one from the Materials Project"}, "ground_state": {"method": "r²SCAN", "program": "our DFT code", "energy_above_hull_meV_per_atom": 41, "magnetic_order": "none"}, "notes_on_the_results": {"notes": ["VASP then ran DD-RSH-CAM on six of the defect's structures and on the perfect cell, with the atoms held. Those are the states that were stable in r²SCAN or might become so, and the hybrid hasn't tested any other charge. The valence-band top is the perfect cell's highest level, moved by r²SCAN's step from its k-point to the true top, and the gap of 6.9 eV is DD-RSH-CAM's by our DFT code. These values leave out spin–orbit coupling, which hardly changes the ground state's gap. DD-RSH-CAM's share of exact exchange falls from 100% at short range to 23% at long range, which is the inverse of the crystal's electronic permittivity, and is half way between at 0.3 Å. Where a band edge is made of d levels whose shell isn't full, DD-RSH-CAM's gap can be far too wide: by 1 to 3 eV in the monoxides from MnO to NiO (Liu et al., 2020, J. Phys.: Condens. Matter 32, 015502). In our tests it is 0.7 eV too wide in TiO₂, whose shell is empty, and in LiCoO₂, whose cobalt has no moment, it is 6.5 eV where HSE06 gives 4.2.", "The study in r²SCAN has these doubts. At a charge of −2, but for the move of the conduction-band bottom to HSE06's, electrons are bound hardly more deeply than in the perfect crystal, if at all, and may lie on the host. So that charge isn't counted. Whether a charge more negative than 0 is stable isn't known, since that turns on an energy that this method can't give. The hybrid ran only on its structures, so a level beside a charge of −2 isn't settled here either.", "As the Fermi level rises through the gap, the defect's charge seems to go from +4 to +2, then 0, then −2. (+4/+2) isn't settled, and came out 2.33 eV above the valence-band top and 4.53 eV below the conduction-band bottom. It takes more than one electron at once (negative U), and there the charge +3 lies 0.83 eV higher. (+2/0) isn't settled, and came out 2.34 eV above the valence-band top and 4.52 eV below the conduction-band bottom. It takes more than one electron at once (negative U), and there the charge +1 lies 0.20 eV higher. (0/−2) isn't settled: at a charge of −1, its hole might trap itself in so polar a crystal, and no distortion that would trap it was calculated. Whatever that state's energy, the charges 0 and −2 cross 6.06 eV above the valence-band top and 0.80 eV below the conduction-band bottom. The charge of 0 may not be stable at all, since the state at a charge of −1 may lie lower.", "Counting from the valence-band top, the study from r²SCAN's energies, in HSE06's gap of 5.6 eV, has (+4/+2) at 1.40 eV; (+2/0) at 1.41 eV; (0/−2) unsettled at 5.17 eV. That puts (+4/+2) 4.24 eV and (+2/0) 4.23 eV below HSE06's conduction-band bottom. Not all of that study's levels are settled.", "At a charge of 0, it has 4 Hf at 2.40 to 2.92 Å and 6 O at 2.80 to 2.92 Å, where O had 3 Hf at 2.09 Å and 5 O at 2.67 to 2.95 Å, and lies 0.6 Å off the site. At a charge of −2, it has 3 Hf at 2.39 to 2.46 Å and 4 O at 2.82 to 2.89 Å, where O had 3 Hf at 2.09 Å and 4 O at 2.67 to 2.95 Å, and lies 0.5 Å off the site. At a charge of +2, it has 1 O at 1.71 Å, where O had 3 Hf at 2.09 Å (of which 3 Hf are now 2.45 to 2.56 Å away), and lies 0.8 Å off the site. At a charge of +4, it has 2 O at 1.64 Å, where O had 3 Hf at 2.09 Å (of which 3 Hf are now 2.74 to 2.80 Å away), and lies 1.3 Å off the site.", "At a charge of +4, DD-RSH-CAM leaves a force of 1.7 eV/Å, net of any in the perfect cell, on an atom, so that state might gain up to some tenths of an eV by relaxing.", "The remaining notes are on the crystal's structure and ground state.", "The crystal lies 41 meV per atom above another structure of this formula, a measured one (COD 1528988) in space group P2_1/c."], "on_the_method": {"known_error": "This sort of defect wasn't checked systematically, but donors' levels deeper than 0.1 eV were 0.4 eV from measured ones on average, and anion vacancies' 0.2 eV."}}, "run_times": {"this_property": ["Our DFT code, r²SCAN DFPT permittivity and Born charges with their ground state (6 atoms, 175 k-points, further k-points of its own for the field's response): 14 s on 4 vCPUs (Intel Xeon).", "Our DFT code, RPA@r²SCAN dielectric matrix at one q-point with its ground state (6 atoms, 8 k-points, 677 empty bands, 150 eV screening cutoff): 10 s on 4 vCPUs (Intel Xeon).", "Our DFT code, DD-RSH-CAM single point (6 atoms, 64 k-points): 13 s on 16 vCPUs (Intel Xeon).", "Our DFT code, DD-RSH-CAM's screened stand-in single point with band energies (6 atoms, 64 k-points, bands at 1 k-point): 16 s on 16 vCPUs (Intel Xeon).", "Our DFT code, r²SCAN single point (6 atoms, 175 k-points): 6 s on 4 vCPUs (Intel Xeon).", "Our DFT code, HSE06 single point with band energies (6 atoms, 64 k-points, bands at 1 k-point): 12 s on 16 vCPUs (Intel Xeon).", "Our DFT code, r²SCAN single point with band energies (6 atoms, 250 k-points, bands at 4 k-points): 4 s on 4 vCPUs (Intel Xeon).", "Our DFT code, r²SCAN DFPT Γ-point phonons, permittivity and Born charges with their ground state (6 atoms, 175 k-points, further k-points of its own for the field's response): 26 s on 4 vCPUs (Intel Xeon).", "pydefect, finite-size charge corrections, 32 runs: 1 to 3 s each on 4 vCPUs (AMD EPYC), summing to 65 s.", "Its runs, timed or not, include those on the perfect crystal, and the semilocal search for the defect's structures."]}}